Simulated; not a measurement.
{"formula": "CaScMgIn", "space_group": "F-43m", "property": "Bader charges", "method": {"name": "r²SCAN, with Bader's analysis of the density", "program": "our DFT code", "known_error": "In our tests on over 100 crystals, our DFT code's and VASP's mean charges of an element differed by 0.01 e in the median, and by about 0.3 e at most, in perchlorates, where our DFT code's match a calculation with all the electrons."}, "notes": ["A Bader charge is not an oxidation state: in a salt it's usually smaller, and in an alloy it also counts how the atoms share the space.", "Our own script averages the atoms' charges, and gives any maximum of the density on a bond between two like atoms of a non-metal or metalloid to those atoms.", "Electrons between the atoms, as in an electride, count as an atom's unless the density has a maximum there."], "values": {"mean_charges_e": {"Ca": 1.25, "Sc": 1.15, "Mg": 0.0, "In": -2.4}, "mean_basin_volumes_Å3": {"Ca": 15.0, "Sc": 17.2, "Mg": 22.5, "In": 46.5}}, "structure": {"cell": {"a": 7.397}, "sites": [["Ca", "4a", 0, 0, 0], ["Sc", "4b", 0.5, 0.5, 0.5], ["Mg", "4c", 0.25, 0.25, 0.25], ["In", "4d", 0.75, 0.75, 0.75]], "relaxed_in": "r²SCAN", "starting_structure": "a calculated one from the Alexandria database"}, "ground_state": {"method": "r²SCAN", "program": "our DFT code", "energy_above_hull_meV_per_atom": 73, "magnetic_order": "none"}, "run_times": {"this_property": ["Our DFT code, r²SCAN single point with Bader charges (4 atoms, 13×13×13 k-mesh): 12 s on 4 vCPUs (AMD EPYC)."]}}